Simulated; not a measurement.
{"formula": "Er3CuSiS7", "space_group": "P6_3", "property": "dielectric response", "method": {"name": "r²SCAN perturbation theory, at 0 K", "program": "our DFT code", "known_error": "In our tests against measurements, in r²SCAN, electronic permittivities over 5, in transition metals' compounds, were typically 16% too high (12 crystals), and static ones under 20 in those compounds were 13% off (10, mostly measured at room temperature), but no tested crystal had 4f in the core without being an oxide."}, "notes": ["Our six compounds of Cu had electronic permittivities 15 to 38% too high.", "The indices and the reflectance, at normal incidence, hold well below the gap and above the vibrations, and the polarisability is by Clausius and Mossotti's relation. A single permittivity is a mean over directions, and the single index and the reflectance follow from the mean electronic permittivity. The principal indices are listed lowest first, and the birefringence is their spread.", "Tensors have x along a and y in the plane of a and b, and a Born tensor is that of the atom at its site's listed position, with a row for each direction of the field. An element's sites are numbered in the structure's order.", "The listed frequencies are harmonic, at Γ and transverse, with each degenerate set given once. Stability away from Γ wasn't calculated.", "The static permittivity is for a cell that keeps its shape, so it leaves out any part from a piezoelectric strain.", "The remaining notes are on the crystal's structure and ground state.", "Er is calculated as trivalent, with its 4f electrons held in the core, so their moment and levels are left out. Its PAW file is pslibrary's, regenerated with an added f projector that was set by agreement with VASP.", "r²SCAN puts Cu's and Ag's filled d levels too high, so such a compound's gap is typically 0.6 to 1.1 eV too narrow, and can close."], "structure": {"cell": {"a": 9.769, "c": 5.693}, "sites": [["Er", "6c", 0.1323, 0.358, 0], ["Cu", "2a", 0, 0, 0.4436], ["Si", "2b", "1/3", "2/3", 0.5891], ["S", "2b", "1/3", "2/3", 0.2196], ["S", "6c", 0.0982, 0.259, 0.4634], ["S", "6c", 0.1048, 0.581, 0.7393]], "relaxed_in": "r²SCAN", "starting_structure": "a calculated one from the Materials Project"}, "values": {"static_permittivity": 15.2, "electronic_permittivity": 6.89, "ionic_permittivity": 8.3, "refractive_index": 2.63, "principal_refractive_indices": [2.589, 2.643, 2.643], "birefringence": 0.054, "reflectance_below_the_gap": 0.201, "electronic_polarisability_Å3_per_formula_unit": 37.2, "static_permittivity_tensor": [[14.6, 0, 0], [0, 14.6, 0], [0, 0, 16.3]], "electronic_permittivity_tensor": [[6.99, 0, 0], [0, 6.99, 0], [0, 0, 6.7]], "born_charges_e": [{"site": "Er", "mean": 3.97, "tensor": [[3.35, -0.17, -0.3], [-0.06, 4.8, -0.5], [-0.2, -0.07, 3.74]]}, {"site": "Cu", "mean": 0.27, "tensor": [[0.16, -0.03, 0], [0.03, 0.16, 0], [0, 0, 0.49]]}, {"site": "Si", "mean": 2.95, "tensor": [[2.76, 0.2, 0], [-0.2, 2.76, 0], [0, 0, 3.33]]}, {"site": "S1", "mean": -2.12, "tensor": [[-1.89, -0.06, 0], [0.06, -1.89, 0], [0, 0, -2.59]]}, {"site": "S2", "mean": -2.24, "tensor": [[-2.7, -0.13, -0.09], [-0.24, -1.53, 0.2], [0, 0.17, -2.48]]}, {"site": "S3", "mean": -2.09, "tensor": [[-2.48, 0.15, -0.01], [0.23, -2.13, 0.19], [-0.15, 0.14, -1.67]]}], "infrared_active_frequencies_cm-1": [46, 71, 75, 102, 129, 137, 138, 153, 175, 179, 206, 222, 234, 242, 260, 295, 306, 333, 346, 403, 505, 553], "permittivity_that_each_adds": [0.23, 0.49, 0.1, 0.16, 1.19, 1.49, 0.53, 0.03, 1.59, 0.28, 0.03, 0.03, 0.38, 0.03, 1.17, 0.09, 0.03, 0.03, 0.01, 0.0, 0.26, 0.13], "other_optical_frequencies_cm-1": [75, 82, 84, 86, 100, 101, 118, 123, 159, 182, 190, 212, 226, 234, 254, 264, 270, 296, 310, 320, 341, 401, 524, 559], "highest_polar_longitudinal_frequency_cm-1": 572}, "ground_state": {"method": "r²SCAN", "program": "our DFT code", "energy_above_hull_meV_per_atom": 0, "magnetic_order_without_4f_moments": "none"}, "notes_on_the_results": {"notes": ["Of the 8.30 that the ions add to the mean permittivity, 1.59 comes from the vibration at 175 cm⁻¹ (kinetic energy 69% S and 24% Er), 1.49 from that at 137 cm⁻¹ (58% S, 21% Si and 14% Er) and 1.19 from that at 129 cm⁻¹ (45% Cu, 30% Er and 24% S). The lowest vibration that adds 0.1 or more is at 46 cm⁻¹ (84% Er and 13% S), and adds 0.23. The polar vibrations' mean frequency, weighted by what each adds and taken over inverse squares, is 128 cm⁻¹.", "The lowest optical vibration's kinetic energy is 84% Er and 13% S, and the highest one's 62% Si and 38% S."]}, "run_times": {"this_property": ["Our DFT code, r²SCAN DFPT Γ-point phonons, permittivity and Born charges with their ground state (24 atoms, 45 k-points, 288-point k-mesh for the field's response in a reduced basis): 8.5 min on 16 vCPUs (AMD EPYC)."]}}